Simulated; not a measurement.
{"film": "amorphous In–Ga–Zn oxide (In:Ga:Zn = 2:1:2)", "defect": "an oxygen vacancy", "method": "Plane-wave PAW DFT in VASP 6.6.1, with the potentials In_d, Ga_d_GW, Zn, O and H, at 450 eV, in a periodic amorphous cell of about 72 metal atoms, made self-consistent at the one k-point (¼, ¼, ¼). Each run begins with a rough one in PBEsol, which in a charged cell gives a BRMIX warning, as it starts from neutral atoms. Every run is a single point at a structure that r²SCAN relaxed in our DFT code, in a cell that a learned potential had quenched. A defect's structure is a minimum from a search about one site. It needn't be the lowest there, nor its charge the stable one. The cell has one defect for about 100 O, and a uniform background cancels any charge. Its O are matched to the perfect film's by the least movement, which also names any vacant site, and a distance from the defect is from the nearest of that site and its H. r²SCAN and LAK are meta-GGAs, and HSE06 is a screened hybrid. A shift is a core electron's binding energy, as XPS sees it, less its element's mean in the perfect cell. An initial-state shift has no hole, and is that of the depth of r²SCAN's 1s level, for the metals too. A shift with the hole comes from the cost in total energy of taking an electron from one atom's O 1s, In 3d, Ga 2p or Zn 2p shell and out of the cell, while the valence electrons relax, without spin, and the atoms and the other core electrons are held. That cost less the 1s level's depth is set against its mean over eight O, or two atoms of that metal, drawn at random from the perfect cell, and the difference is added to the initial-state shift. A defect's cell is aligned with the perfect one on the levels of the half of the atoms that lie furthest from the defect. The atoms described are any hydroxyl's O, the nearest metal to any H on metal and, where electrons are trapped, the nearby metal or pair of metals whose spheres gain most s electrons in r²SCAN. Beside an H, those must also match the metals that hold the electrons in our DFT code. If that leaves no O or no metal, the most changed one is added, which is that within 4 Å whose 1s level the defect moves most, up or down. In, Ga and Zn count as bonded to O within 2.65, 2.35 and 2.5 Å, and to H within 2.45, 2.2 and 2.25, and H to O within 1.3.", "film's_making": "The film is modelled by 7 cubic, periodic and stoichiometric cells of 161 atoms, with no surface and no hydrogen of their own. A learned potential cooled each from a melt, at 10 K/ps from 1,900 to 700 K, at no pressure. 1 more of this film's cells was dropped for beginning to crystallise. r²SCAN relaxed the cells to zero pressure, though a cube keeps a shear stress of about 1 GPa, and aged them: it put a vacancy (neutral, and +2) or a proton at each O, or a hydride beside each metal atom, relaxed, undid that and relaxed again, and kept any form that was over 0.04 eV lower with no O–O or metal–metal bond. A wider search can still find lower ones. A sputtered or ALD film isn't made so, and its structure may differ.", "known_errors": "An initial-state shift can have the wrong sign beside a defect: in our first 450 or so defects, r²SCAN's hole added 0.4 to 1.0 eV at a hydroxyl, and took 0.3 to 1.0 eV from a metal with trapped electrons, 0.2 ± 0.1 from a hydride's metal and 0.1 ± 0.2 from an O beside a vacancy. Beside a charged defect that was alone, with no free carriers, the shifts would be roughly 0.2 eV higher for each positive charge and lower for each negative one, which can be 100% of them, and that isn't added. The few drawn atoms leave the zero of the shifts with a hole unsure by about 0.04 eV, or 8% of a shift of 0.5 eV. In five defects' cells, a cutoff of 600 eV or four k-points moved r²SCAN's shifts by at most 0.01 eV, or 2% of their mean size. Between gases, such shifts were within about 5% of those of PySCF with all electrons, though each metal had only two or three gases. No larger cell was tried, and no second code has repeated a film.", "lab_check": "Against hydroxyls' measured O 1s shifts in eight crystalline hydroxides and oxyhydroxides, r²SCAN's were 14% (0.16 eV) off on average, mostly too small, which passes our bar of 25%. LAK's and HSE06's were 12% off. In amorphous InGaZnO₄, ZnGa₂O₄ and ZnAl₂O₄, seven separations of O 1s from a metal's line, less the same in that metal's own oxide, were 92% (0.23 eV) off in r²SCAN, which misses that bar, though the sources themselves scatter by 0.1 to 0.3 eV. The shifts of metal–metal bonds in GaSe and InSe had the right sign and were 33% too small, but are too few for a test. No shift at a vacancy or a hydride was checked.", "series": "XPS shifts: oxygen vacancies in amorphous In–Ga–Zn oxide (In:Ga:Zn = 2:1:2)", "cell": {"name": "cell 3, site 115", "atoms_with_no_defect": "In28 Ga14 Zn28 O91", "side_Å": 12.62, "film's_density_g/cm³": 6.03}, "charge": "+2", "metals_about_the_vacant_site_in_the_perfect_film": "In3Zn", "atoms_within_4_Å_of_the_defect_or_described_below,_by_their_numbers_in_this_cell,_xyz_in_Å": "the vacant site: 0.00 0.00 0.00; O 98: -1.75 -0.22 0.98; In 18: -0.38 0.94 1.84; Zn 56: -1.08 -1.82 0.19; In 17: 1.71 -0.62 -1.38; O 117: -0.14 0.16 -2.33; O 105: 0.71 -2.21 -0.56; In 12: -0.16 2.41 -1.20; O 115: 1.87 1.56 -1.16; O 112: 1.54 1.68 1.78; O 127: -1.11 2.79 1.10; O 97: -2.35 -1.85 -1.32; O 159: -2.11 1.92 -1.61; In 9: -2.32 -0.04 -2.31; O 120: 3.39 -0.63 0.00; In 2: 3.42 1.39 0.58; Zn 68: -3.69 0.20 1.06; O 134: -1.08 -3.59 0.92", "atoms": [{"line": "O 1s of atom 117", "is": "the most changed O within 4 Å", "neighbours_(and_how_many_O_each_metal_has)": "In at 2.13 Å (5 O), In at 2.20 Å (6 O), In at 2.22 Å (5 O), In at 2.52 Å (6 O)", "from_the_defect_Å": 2.34, "in_the_perfect_film": "In at 2.09 Å (5 O), In at 2.15 Å (6 O), In at 2.24 Å (6 O)", "moved_from_there_Å": 0.58, "initial-state_shift_in_r²SCAN_eV": -0.17, "of_which_the_change_from_the_perfect_film_eV": 0.58, "shift_with_the_hole_eV": {"r²SCAN": -0.5, "LAK": -0.48, "HSE06": -0.47}}, {"line": "In 3d of atom 18", "is": "the most changed metal within 4 Å", "neighbours": "O at 2.00, 2.06, 2.08 and 2.12 Å; nearest metal Ga at 3.15 Å", "from_the_defect_Å": 2.1, "in_the_perfect_film": "O at 2.06, 2.08, 2.15, 2.16 and 2.19 Å; nearest metal Zn at 2.96 Å", "moved_from_there_Å": 0.18, "initial-state_shift_in_r²SCAN_eV": 0.61, "of_which_the_change_from_the_perfect_film_eV": 0.61, "shift_with_the_hole_eV": {"r²SCAN": 0.56, "LAK": 0.55, "HSE06": 0.65}}], "other_atoms_within_4_Å": {"columns": "the atom (and its neighbours), its distance from the defect in Å, its initial-state shift in r²SCAN, and the change in that from the perfect film, in eV", "rows": ["O 98 (InZn2, was InGaZn2) 2.02 0.21 0.09", "Zn 56 (4 O) 2.13 -0.37 -0.39", "In 17 (5 O, was 6 O) 2.29 -0.05 0.46", "O 105 (InGaZn, was In2Ga) 2.38 -0.19 0.32", "In 12 (6 O) 2.70 0.57 0.22", "O 115 (In3Ga) 2.70 0.45 0.47", "O 112 (In3Zn) 2.90 0.57 0.46", "O 127 (In3Ga) 3.19 0.52 0.21", "O 97 (In2GaZn) 3.27 -0.26 -0.20", "O 159 (In3) 3.28 -0.01 0.06", "In 9 (6 O) 3.28 0.18 0.15", "O 120 (In2Zn) 3.45 -0.28 0.36", "In 2 (6 O) 3.74 0.13 0.20", "Zn 68 (4 O) 3.85 0.17 0.25", "O 134 (GaZn2) 3.86 -0.63 -0.32"]}, "initial-state_shifts_in_r²SCAN_of_the_cell's_90_O": {"mean_change_from_the_perfect_film_of_the_10_within_4_Å_eV": 0.2, "greatest_eV": {"here": 0.94, "at_the_same_sites_in_the_perfect_film": 0.59}, "number_over_+0.8_eV": {"here": 1, "at_the_same_sites_in_the_perfect_film": 0}}, "rough_addition_to_the_shifts_beside_the_defect_if_it_were_alone,_with_no_background_or_free_carriers,_as_a_point_charge_in_the_film's_calculated_static_permittivity_eV": 0.4, "mean_seconds_for_one_hole_on_16_vCPUs,_with_the_last_two_starting_from_r²SCAN's_orbitals": {"the start in PBEsol": 192, "r²SCAN": 353, "LAK": 449, "HSE06": 2388}, "run_times": ["r²SCAN ground state, with core levels and field gradients, in VASP, 2 runs (160 to 161 atoms): 564 to 718 s each on 16 vCPUs (AMD EPYC).", "single points with a core hole in r²SCAN, then LAK, then HSE06, in VASP, 2 runs (160 atoms): 3,250 to 3,514 s each on 16 vCPUs (AMD EPYC, Intel Xeon).", "LAK ground state, with core levels and field gradients, in VASP (160 atoms): 590 s on 16 vCPUs (Intel Xeon).", "HSE06 ground state, with core levels and field gradients, in VASP (160 atoms): 2,823 s on 16 vCPUs (AMD EPYC)."]}